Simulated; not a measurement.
{"formula": "V5Mo2", "space_group": "C2/m", "property": "surface energy and work function", "of": {"face": "(1 0 0)", "termination": "half a plane of V, with Mo at 0.66 Å, V at 1.33 Å and V at 1.91 Å beneath it as cut"}, "method": {"name": "r²SCAN on a slab", "program": "dft", "known_error": "In our r²SCAN tests, work functions were 0.2 eV too low on average and up to 0.7 (37 faces of 16 crystals), and five elements' mean surface energies within 21% of measurement; compounds' are untested."}, "notes": ["The surface stress is rough: in our test on one face of a metal, it went from 0.8 to 1.9 N/m with the mesh and the thickness.", "The cut leaves half of one plane on each side, and a face that ends in a whole plane can have very different values.", "The slab is bare and stoichiometric. A learned potential (PET-OMat) chose its cut and starting positions, from which r²SCAN relaxed it. A reconstruction may have been missed, and no other thickness was tried."], "values": {"surface_energy_J_per_m2": 3.1, "work_function_eV": 4.04, "tensile_surface_stress_averaged_over_directions_N_per_m": 2.3, "outer_atoms_move_out_from_slab_middle_A": {"V": -0.32}}, "structure": {"cell": {"a": 9.118, "b": 4.199, "c": 5.126, "beta": 97.94}, "sites": [["V", "2a", 0, 0, 0], ["V", "4i", 0.1474, 0, 0.5698], ["V", "4i", 0.289, 0, 0.1352], ["Mo", "4i", 0.4273, 0, 0.7111]], "relaxed_in": "r²SCAN", "starting_structure": "a guess, made by putting other elements into another crystal's structure, and relaxing or resizing it with learned potentials", "slab": {"atoms": 42, "thickness_A": 13.5, "surface_cell": {"a": 5.13, "b": 8.4, "gamma": 90.0}}}, "ground_state": {"method": "r²SCAN", "program": "dft", "energy_above_hull_meV_per_atom": 4, "magnetic_order": "none"}, "notes_on_the_results": {"notes": ["The cut breaks 37.2 V–Mo (2.60 to 3.06 Å), 27.9 V–V (2.63 to 3.04 Å) and 9.3 Mo–Mo (2.69 to 3.07 Å) bonds per nm², for the two new faces together.", "Another cut of this face gives 2.98 J/m², as the mean of its two sides."]}, "run_times": {"this_property": ["The learned potential PET-OMat, first guess at the structure, which DFT may not use (7 atoms): 11 s on 4 vCPUs (AMD EPYC).", "The learned potential PET-OMat, screening and relaxations of candidate slabs, 4 runs (at most 112 atoms): from 35 s (1 face) to 2.5 min (16 faces) on 16 vCPUs (AMD EPYC), summing to 4.4 min.", "r²SCAN relaxation in a fixed cell, 7 runs (cell with vacuum): from 54 s (21 atoms, 72 k-points, 6 steps) to 7.0 min (42 atoms, 40 k-points, 10 steps) on 16 vCPUs (Intel Xeon), summing to 20 min.", "r²SCAN single point, 12 runs: from 28 s (7 atoms, 13×13×13 k-mesh) to 3.0 min (42 atoms, 77 k-points, cell with vacuum) on 16 vCPUs, summing to 17 min.", "Together these used 11 vCPU-hours.", "These runs were for 7 cuts of its faces together."]}}